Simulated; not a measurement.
{"formula": "NaCaFe2Cl8", "space_group": "P-1", "property": "relaxed structure and formation energy", "method": {"name": "r²SCAN+U+rVV10 (U = 2.5 eV on Fe)", "program": "dft", "known_error": "On oxides and halides with a U in our tests, it missed measured formation enthalpies by 0.03 eV per atom and volumes by 2% on average. Its competing phases and elements may have used any of our builds. Put on one zero, their energies agreed within 0.13 meV per atom in nine of ten, but about one magnetic run in fifty ended in another state."}, "notes": ["A learned potential took the relaxation's first steps, and DFT finished it. No distortion of lower symmetry was looked for, except any that an order of spins or orbitals brings, so the crystal may be unstable against one.", "The hull is built from a list of measured and predicted phases of these elements, in the same method. Most of those were relaxed by a learned potential and then loosely by DFT, which in a few left the potential's cell as it was.", "The energies of the metals with a U, and of O₂, F₂ and Cl₂, each have a shift that is fitted to measured formation enthalpies.", "A label such as Cl1 counts that element's sites, in the structure's order.", "The formation energy is relative to bcc Na, fcc Ca, Fe's fitted energy and Cl₂'s fitted energy.", "Our list of phases has no other structure of this formula, so none was compared.", "Its gap is called direct or indirect in the zone of the magnetic cell, which is twice as large as the crystal's primitive cell and folds its bands.", "In our tests on five chlorides and bromides, the gap in r²SCAN with a U was up to 1.5 eV too narrow.", "r²SCAN+U+rVV10 can choose the wrong magnetic order, or give one to a crystal that really has none.", "With a U, an order of the d orbitals can distort a crystal far more than it really does."], "caution": "Some of these results are doubtful; see the notes after them.", "structure": {"cell": {"a": 6.379, "b": 6.409, "c": 8.9, "alpha": 87.44, "beta": 85.43, "gamma": 62.21}, "sites": [["Na", "1a", 0, 0, 0], ["Ca", "1b", 0, 0, 0.5], ["Fe", "2i", 0.2531, 0.3663, 0.7669], ["Cl", "2i", 0.0687, 0.628, 0.3299], ["Cl", "2i", 0.2533, 0.724, 0.7389], ["Cl", "2i", 0.2573, 0.2498, 0.0066], ["Cl", "2i", 0.4094, 0.9264, 0.343]], "relaxed_in": "r²SCAN+U+rVV10 (U = 2.5 eV on Fe)", "before_relaxation": {"source": "a calculated one from the Alexandria database", "space_group": "P-3", "cell": {"a": 6.571, "c": 9.37}, "sites": [["Na", "1a", 0, 0, 0], ["Ca", "1b", 0, 0, 0.5], ["Fe", "2d", "1/3", "2/3", 0.2394], ["Cl", "2d", "1/3", "2/3", 0.0047], ["Cl", "6g", 0.0137, 0.3292, 0.3128]]}}, "values": {"formation_energy_eV_per_atom": -1.568, "energy_above_hull_meV_per_atom": 119, "band_gap_eV": 0.11, "gap_is_direct": false, "least_direct_gap_eV": 0.14, "density_g_per_cm3": 2.37, "volume_Å3_per_atom": 26.74, "magnetic_order": "antiferromagnetic", "kind_of_order_is_decided_in_this_method": false, "net_moment_μB_per_formula_unit": 0.0, "dimensions_of_bonding": 3, "is_polar": false, "nearest_neighbours_Å": {"Fe–Cl": 2.23, "Ca–Cl": 2.71, "Na–Cl": 2.78}, "neighbours": {"Na": "4 Cl (2 at 2.78 and 2 at 2.87 Å) [NaCl₄ square, angles 83 to 97°]", "Ca": "6 Cl (2 at 2.71, 2 at 2.72 and 2 at 2.79 Å) [CaCl₆ octahedron, angles 81 to 99°]", "Fe": "4 Cl (1 at 2.23, 2 at 2.27 and 1 at 2.30 Å) [FeCl₄ tetrahedron, angles 104 to 113°]", "Cl1 and Cl4": "1 Fe at 2.27 Å and 1 Ca at 2.71 to 2.72 Å", "Cl2": "1 Fe at 2.30 Å, 1 Ca at 2.79 Å and 1 Na at 2.87 Å", "Cl3": "1 Fe at 2.23 Å and 1 Na at 2.78 Å"}, "shortest_distances_of_other_pairs_Å": {"Na–Fe": 3.87}, "lowest_mixture_of_other_formulas": [{"formula": "FeCl3", "space_group": "R-3", "share_of_atoms": 0.333, "formation_energy_eV_per_atom": -1.054, "structure_is_from": "the Materials Project"}, {"formula": "CaCl2", "space_group": "Pbca", "share_of_atoms": 0.25, "formation_energy_eV_per_atom": -2.734, "structure_is_by_analogy": true}, {"formula": "FeCl2", "space_group": "C2/m", "share_of_atoms": 0.25, "formation_energy_eV_per_atom": -1.217, "structure_is_from": "the Materials Project"}, {"formula": "NaCl", "space_group": "Fm-3m", "share_of_atoms": 0.167, "formation_energy_eV_per_atom": -2.091, "structure_is_from": "the Materials Project"}], "energy_above_that_mixture_meV_per_atom": 119}, "notes_on_the_results": {"notes": ["The lowest orders that were compared lie within 1 meV per magnetic atom of each other, so in this method the crystal would order only below about 10 K, if at all, unless other pairs of spins couple more strongly.", "The crystal's relaxation began in space group P-3 with 12 atoms in the primitive cell, and didn't keep that symmetry.", "Through its 4 Cl, Na shares corners with 2 Ca and 4 Fe. Through its 6 Cl, Ca shares corners with 2 Na and 6 Fe. Through its 4 Cl, Fe shares corners with 2 Na and 3 Ca.", "The CaCl₂ in the mixture lies 10 meV per atom below a measured form, which is in space group Pnnm (COD 1011280).", "The magnetic order is undecided, since the lowest states are too close to rank with confidence.", "Occupations of the d shells' natural orbitals, out of 1 for each spin, with U = 2.5 eV on Fe: Fe, majority 1.00 × 4, 0.99 and minority 0.65, 0.15, 0.13, 0.11, 0.07.", "The electrons with a U may settle in several states, and this is the lowest that a search found in this cell. The orbitals with a U have less symmetry than the starting structure, and the atoms were free to follow."]}, "run_times": {"relaxation_and_ground_state": ["The learned potential PET-OMat, first guess at the structure, which DFT may not use (12 atoms): 10 s on 4 vCPUs (AMD EPYC).", "r²SCAN+U+rVV10 single point, 3 runs (12 atoms, 24 k-points, spin-polarised): 98 s to 7.2 min each on 4 vCPUs (Intel Xeon), summing to 13 min.", "r²SCAN+U+rVV10 single point (12 atoms, 90 k-points, spin-polarised, light settings): 4.0 min on 16 vCPUs (Intel Xeon).", "r²SCAN+U+rVV10 search for the lowest filling of the orbitals, 2 runs (12 atoms, spin-polarised, light settings): 78 s (12 k-points) and 9.2 min (9 k-points) on 4 vCPUs (Intel Xeon).", "r²SCAN+U+rVV10 search for the lowest filling of the orbitals (24 atoms, 6 k-points, spin-polarised, light settings): 74 s on 16 vCPUs (AMD EPYC).", "r²SCAN+U+rVV10 single point (12 atoms, 24 k-points, spin-polarised): 62 s on 4 vCPUs (Intel Xeon).", "r²SCAN+U+rVV10 single point, 40 runs: from 5 s (12 atoms, 90 k-points, light settings) to 2.3 min (48 atoms, 30 k-points, spin-polarised, light settings) on 16 vCPUs, summing to 19 min.", "r²SCAN+U+rVV10 relaxation, 4 runs (12 atoms, spin-polarised): from 20 s (144 k-points, 2 steps) to 3.4 min (150 k-points, 15 steps) on 16 vCPUs, summing to 5.1 min.", "r²SCAN+U+rVV10 single point with band energies, 2 runs (24 atoms, 160 k-points, spin-polarised): 1.9 min (bands at 85 k-points) and 2.3 min (bands at 146 k-points) on 16 vCPUs (Intel Xeon).", "Together these used 11 vCPU-hours."]}}